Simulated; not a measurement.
{"formula": "C15H12N4OS", "space_group": "P-1", "property": "Bader charges", "method": {"name": "r²SCAN+rVV10, with Bader's analysis of the density", "program": "our DFT code", "known_error": "In our tests on over 100 crystals, our DFT code's and VASP's mean charges of an element differed by 0.01 e in the median, and by about 0.3 e at most, in perchlorates, where our DFT code's match a calculation with all the electrons."}, "notes": ["Sites are numbered by element in the order of the structure's list, and are given only where an element's atoms differ by 0.05 e or more.", "A Bader charge is not an oxidation state: in a salt it's usually smaller, and in an alloy it also counts how the atoms share the space.", "Our own script averages the atoms' charges, and gives any maximum of the density on a bond between two like atoms of a non-metal or metalloid to those atoms.", "The remaining notes are on the crystal's structure and ground state.", "In a crystal of molecules, the gap in r²SCAN+rVV10 was typically 35 to 45% narrower than by G₀W₀ in our tests."], "values": {"mean_charges_e": {"C": 0.3, "H": 0.13, "O": -1.16, "N": -1.29, "S": 0.2}, "charges_of_unlike_sites_e": {"C1": 1.11, "C2": -0.19, "C3": 0.0, "C4": 1.57, "C5": 0.38, "C6": 0.46, "C7": 0.0, "C8": 0.41, "C9": -0.04, "C10": 0.5, "C11": 0.45, "C12": -0.01, "C13": -0.03, "C14": -0.01, "C15": -0.05, "H1": 0.04, "H2": 0.42, "H3": 0.09, "H4": 0.53, "H5": 0.06, "H6": 0.03, "H7": 0.05, "H8": 0.05, "H9": 0.13, "H10": 0.09, "H11": 0.04, "H12": 0.06, "N1": -1.28, "N2": -1.32, "N3": -1.33, "N4": -1.24}, "mean_basin_volumes_Å3": {"C": 9.4, "H": 5.7, "O": 14.8, "N": 14.2, "S": 26.2}}, "structure": {"cell": {"a": 7.039, "b": 7.278, "c": 13.865, "alpha": 75.19, "beta": 78.63, "gamma": 64.75}, "sites": [["C", "2i", 0.1666, 0.2651, 0.177], ["C", "2i", 0.2016, 0.0125, 0.342], ["C", "2i", 0.2203, 0.8991, 0.439], ["C", "2i", 0.2407, 0.0077, 0.0754], ["C", "2i", 0.2431, 0.9184, 0.2593], ["C", "2i", 0.2473, 0.2224, 0.6021], ["C", "2i", 0.2476, 0.1215, 0.809], ["C", "2i", 0.2507, 0.0512, 0.9123], ["C", "2i", 0.2816, 0.6863, 0.454], ["C", "2i", 0.2815, 0.9741, 0.7531], ["C", "2i", 0.2855, 0.8453, 0.9596], ["C", "2i", 0.3094, 0.7043, 0.2747], ["C", "2i", 0.3157, 0.7677, 0.7991], ["C", "2i", 0.3197, 0.7008, 0.9017], ["C", "2i", 0.3291, 0.5908, 0.3723], ["H", "2i", 0.085, 0.325, 0.6222], ["H", "2i", 0.126, 0.5491, 0.1223], ["H", "2i", 0.1898, 0.9731, 0.5021], ["H", "2i", 0.1855, 0.3032, 0.9894], ["H", "2i", 0.2233, 0.2803, 0.775], ["H", "2i", 0.2717, 0.2231, 0.5219], ["H", "2i", 0.2977, 0.596, 0.5295], ["H", "2i", 0.3387, 0.6624, 0.7509], ["H", "2i", 0.3454, 0.6302, 0.2113], ["H", "2i", 0.3501, 0.5409, 0.9364], ["H", "2i", 0.3578, 0.2748, 0.6202], ["H", "2i", 0.3838, 0.4239, 0.3837], ["O", "2i", 0.2874, 0.0146, 0.6511], ["N", "2i", 0.1476, 0.4152, 0.1029], ["N", "2i", 0.2169, 0.0613, 0.168], ["N", "2i", 0.2242, 0.1513, 0.9886], ["N", "2i", 0.2779, 0.8223, 0.0623], ["S", "2i", 0.1323, 0.2776, 0.3052]], "relaxed_in": "r²SCAN+rVV10", "starting_structure": "a measured one from the Crystallography Open Database"}, "ground_state": {"method": "r²SCAN+rVV10", "program": "our DFT code", "energy_above_hull_meV_per_atom": 222, "magnetic_order": "none"}, "notes_on_the_results": {"notes": ["The remaining notes are on the crystal's structure and ground state.", "Its volume ends 6% smaller than in the measured structure from which it began. The calculation leaves out thermal and zero-point expansion."]}, "run_times": {"this_property": ["Our DFT code, r²SCAN+rVV10 single point with Bader charges (66 atoms, 80 k-points): 28 s on 16 vCPUs (AMD EPYC)."]}}